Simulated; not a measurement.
{"formula": "BaFe12O19", "space_group": "P6_3/mmc", "property": "the optical frequencies, with the atoms that move in each", "method": {"name": "lattice dynamics at Γ, starting from the crystal as relaxed in BLYP", "program": "our DFT code", "run_in": "BLYP", "as_run": ["Our DFT code calculated the vibrations at Γ by perturbation theory in BLYP, for the relaxed crystal, in its magnetic order."], "in_general": "The harmonic frequencies at the zone centre of the primitive cell are calculated in the ground state's own method and magnetic order, for a metal or an insulator. They leave out the longitudinal shift, anharmonicity and the rest of the zone, so they can't show that a crystal is stable. Against 15 or more crystals' measurements, r²SCAN's and HSE06's highest frequency was typically 2 or 3% off, more if soft. Our DFT code gives the force constants, or VASP the forces on displaced atoms, from which our own scripts take them. The scripts impose the crystal's symmetry and the acoustic sum rule, and find the modes.", "caveats": ["An imaginary frequency means that in BLYP the crystal would distort along that vibration.", "The ground state's runs didn't search the filling of the open d or f shell, so a state of lower energy, perhaps with a gap, may have been missed."]}, "notes": ["Our DFT code calculated the vibrations at Γ by perturbation theory in BLYP, for the relaxed crystal, in its magnetic order."], "caution": "Some of these results are doubtful; see the notes after them.", "values": {"lowest_optical_vibration_at_Γ_in_cm⁻¹": -78, "highest_vibration_at_Γ_without_the_longitudinal_shift_in_cm⁻¹": 565}, "structure": {"cell": {"a": 5.94, "c": 23.578}, "sites": [["Ba", "2c", "1/3", "2/3", 0.25], ["Fe", "2a", 0, 0, 0], ["Fe", "2b", 0, 0, 0.25], ["Fe", "4f", "1/3", "2/3", 0.5258], ["Fe", "4f", "1/3", "2/3", 0.6895], ["Fe", "12k", 0.1692, 0.3384, 0.1081], ["O", "4e", 0, 0, 0.1506], ["O", "4f", "1/3", "2/3", 0.0552], ["O", "6h", 0.8182, 0.6364, 0.25], ["O", "12k", 0.159, 0.318, 0.5515], ["O", "12k", 0.5006, 0.0012, 0.1502]], "relaxed_in": "BLYP", "starting_structure": "a measured one from the Crystallography Open Database"}, "notes_on_the_results": {"notes": ["Optical vibrations at Γ in cm⁻¹, each with the element that has the largest share of its kinetic energy: 78i (91% Fe), 76i (94% Fe), 36 (×2, 71% Fe), 44 (×2, 50% Fe), 69 (×2, 78% Fe), 77 (94% Fe), 79 (×2, 61% Ba), 79 (95% Fe), 80 (95% Fe), 81 (69% Fe), 82 (96% Fe), 85 (81% Ba), 92 (×2, 57% Ba), 101 (83% Ba), 103 (×2, 86% Fe), 107 (×2, 73% Fe), 127 (64% Fe), 135 (×2, 88% Fe), 136 (×2, 91% Fe), 137 (×2, 86% Fe), 142 (×2, 95% Fe), 150 (×2, 91% Fe), 150 (×2, 91% Fe), 153 (×2, 71% Fe), 154 (×2, 70% Fe), 170 (76% Fe), 171 (88% Fe), 178 (98% O), 178 (98% O), 181 (×2, 68% Fe), 181 (×2, 68% Fe), 182 (93% Fe), 188 (×2, 70% Fe), 192 (89% Fe), 194 (86% Fe), 198 (81% Fe), 206 (×2, 61% Fe), 215 (×2, 79% Fe), 218 (×2, 62% O), 220 (×2, 71% O), 221 (×2, 85% O), 221 (72% Fe), 223 (×2, 85% O), 227 (98% O), 227 (98% O), 237 (×2, 70% O), 240 (×2, 91% O), 240 (×2, 87% O), 251 (63% O), 252 (×2, 76% O), 253 (87% Fe), 258 (×2, 57% Fe), 265 (99% O), 266 (99% O), 268 (79% Fe), 268 (×2, 51% Fe), 285 (×2, 65% Fe), 287 (77% Fe), 290 (56% Fe), 290 (70% Fe), 295 (68% Fe), 296 (73% O), 300 (×2, 82% O), 303 (×2, 81% O), 305 (×2, 75% Fe), 306 (×2, 61% Fe), 309 (53% Fe), 312 (60% Fe), 312 (×2, 76% O), 314 (×2, 51% O), 317 (77% O), 321 (×2, 76% O), 323 (×2, 82% O), 332 (×2, 96% O), 337 (×2, 94% O), 339 (×2, 89% O), 340 (×2, 90% O), 340 (×2, 91% O), 341 (×2, 90% O), 353 (98% O), 353 (98% O), 353 (83% O), 355 (98% O), 356 (98% O), 359 (79% O), 367 (74% O), 380 (52% O), 381 (50% Fe), 387 (×2, 88% O), 387 (×2, 86% O), 391 (×2, 80% O), 392 (×2, 82% O), 392 (52% O), 400 (65% O), 418 (83% O), 428 (84% O), 434 (92% O), 444 (91% O), 449 (×2, 89% O), 451 (×2, 97% O), 455 (×2, 87% O), 459 (×2, 97% O), 467 (×2, 88% O), 470 (86% O), 473 (×2, 90% O), 476 (86% O), 482 (×2, 89% O), 483 (×2, 87% O), 487 (87% O), 491 (87% O), 493 (×2, 89% O), 499 (×2, 87% O), 505 (×2, 95% O), 510 (×2, 95% O), 512 (×2, 84% O), 513 (×2, 86% O), 535 (95% O), 539 (95% O), 544 (97% O), 544 (97% O), 553 (99% O), 553 (98% O), 564 (98% O), 564 (98% O), 565 (98% O), 565 (98% O).", "An imaginary frequency means that in BLYP the crystal would distort along that vibration. Moving the atoms along the vibration at 78i cm⁻¹ would lower the space group to P6_3mc.", "By site, the lowest vibration's kinetic energy is 90% Fe2.", "With an imaginary vibration, no element's frequency in step with its copies is given, nor the root mean square of all."]}, "run_times": {"this_calculation": ["Our DFT code, BLYP DFPT Γ-point phonons with their ground state (64 atoms, 243 k-points, spin-polarised): 20 h on 32 vCPUs (AMD EPYC)."]}}